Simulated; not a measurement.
{"material": "amorphous Ge₂₃Te₄₀Se₃₇", "nominal_atomic_percent": {"Ge": 23.0, "Se": 37.0, "Te": 40.0}, "how_its_cells_were_made": "A learned potential (a NEP) cooled 6 melts of about 100 atoms (starting temperature 1200 K) at 0.7 K/ps, under 0.3 GPa, and another, PET-MAD, annealed them. VASP, in r²SCAN+rVV10 without spin, then relaxed each glass's atoms and volume at 0 K. The melts were cooled under a load, which was chosen to bring six trial glasses near their measured densities. So fast a quench leaves more disorder than a real glass has, and the composition may really crystallise or unmix.", "cells": 6, "density": {"method": "The volume that VASP's r²SCAN+rVV10 gave after the learned potential's quench.", "known_error": "It was about 4% under the measured density in 32 chalcogenide glasses and films.", "g_per_cm3": 4.85}, "thermal_conductivity": {"method": "Calculated by the harmonic theory of Allen and Feldman, in r²SCAN+rVV10 without spin, by our plane-wave PAW DFT code. That relaxed each cell's atoms again at its volume, to 0.003 eV/Å, and found its force constants by perturbation theory, at 300 eV and Γ. They were interpolated to 4×4×4 wavevectors, with the long-ranged forces of the Born charges. A mode's diffusivity sums its couplings to the others by the heat flux, and we gave that sum's delta function a Gaussian's standard deviation of 0.31 to 0.33 meV, which is four spacings of the lower half of the modes. The modes have Bose–Einstein statistics, and the structure is frozen at every temperature. Anharmonicity, the long free paths of sound waves, any electrons' heat and a film's interfaces are left out.", "known_error": "It usually reads low, and it failed its check on changes. For about 35 chalcogenide glasses and films at room temperature, it gave a median of about 0.75 of the measured value, and 0.6 to 1.15 for eight in ten. Most bulk selenides read about 0.7, as did Ge₂Sb₂Te₅, the best-measured film, while one laboratory's films and two Te-rich glasses mostly read high. It followed the changes among bulk Ge–Ga–Se glasses, but among like tellurides it did worse than assuming none. Other temperatures are unchecked, and many such glasses soften or crystallise below 600 K.", "numerical_tests": "In tests on about ten chalcogenide cells, another k-point moved the value at 300 K by up to 4%, and the recommended 500 eV by about 1% at most. Leaving out the Born charges' forces lowered it by 2 to 6%. VASP's force constants, with our own sum, gave 7% more in one cell. Twice the atoms moved GeSe₂'s by −1 ± 3%.", "at_300_k_w_per_m_k": 0.122, "its_standard_error_over_the_cells": 0.004, "by_cell_at_300_k_w_per_m_k": {"1": 0.127, "2": 0.12, "3": 0.137, "4": 0.113, "5": 0.124, "6": 0.114}, "thermal_diffusivity_at_300_k_mm2_per_s": 0.103, "by_temperature_w_per_m_k": {"100 K": 0.113, "150 K": 0.119, "200 K": 0.121, "250 K": 0.122, "300 K": 0.122, "400 K": 0.123, "500 K": 0.123, "600 K": 0.124}}, "minimum_thermal_conductivity": {"method": "Cahill and Pohl's formula, for comparison, with the speeds of sound from Voigt's averages of VASP's r²SCAN+rVV10 elastic constants. For those a learned potential proposed how the ions follow a strain.", "known_error": "It reads high. For about 35 chalcogenides, the value at 300 K was a median 1.3 times the measured one, and 1.1 to 2.1 for eight in ten. Such cells' Young's moduli average about 14% under the measured ones, so the speeds are probably a little low.", "longitudinal_and_transverse_speeds_km_per_s": [2.11, 1.12], "at_300_k_w_per_m_k": 0.23, "at_high_temperature_w_per_m_k": 0.23}, "thermodynamics": {"method": "Our harmonic sums over the same r²SCAN+rVV10 modes of our DFT code, at constant volume.", "known_error": "They weren't checked against measurements. They leave out anharmonicity, expansion, the glass transition and the configurational entropy.", "heat_capacity_j_per_g_k": {"100 K": 0.19, "150 K": 0.22, "200 K": 0.234, "250 K": 0.242, "300 K": 0.246, "400 K": 0.251, "500 K": 0.253, "600 K": 0.254}, "vibrational_entropy_at_300_k_j_per_k_and_mole_of_atoms": 44.4, "zero_point_energy_mev_per_atom": 23.8}, "vibrations": {"method": "Our sums over the same harmonic r²SCAN+rVV10 modes and Allen–Feldman diffusivities of our DFT code, with the cells pooled. A participation ratio is 1 where all atoms share a mode's energy equally.", "known_error": "They weren't checked against measurements. In four cells of various glasses, VASP's wavenumbers agreed within about 5 cm⁻¹ (root mean square). So small a cell describes the lowest band poorly, and overstates a localised mode's participation ratio.", "columns": ["per cent of the modes", "their mean diffusivity in mm²/s", "per cent of the conductivity at 300 K", "their mean participation ratio at Γ", "per cent of the infrared intensity at Γ, by the Born charges of every cell"], "by_wavenumber_per_cm": {"0 to 20": [3.4, 0.401, 13.9, 0.33, 0.3], "20 to 40": [10.6, 0.242, 26.1, 0.43, 1.9], "40 to 60": [12.5, 0.176, 22.4, 0.43, 3.0], "60 to 80": [13.1, 0.132, 17.5, 0.43, 4.3], "80 to 100": [10.8, 0.088, 9.5, 0.37, 6.0], "100 to 120": [6.7, 0.055, 3.7, 0.26, 4.0], "120 to 140": [3.6, 0.032, 1.1, 0.15, 4.1], "140 to 160": [4.5, 0.013, 0.6, 0.09, 4.0], "160 to 180": [6.7, 0.014, 0.9, 0.11, 4.4], "180 to 200": [3.8, 0.011, 0.4, 0.08, 3.4], "200 to 220": [3.7, 0.008, 0.3, 0.06, 6.6], "220 to 240": [4.7, 0.015, 0.6, 0.08, 13.6], "240 to 260": [5.3, 0.028, 1.3, 0.13, 22.7], "260 to 280": [4.3, 0.022, 0.9, 0.12, 8.8], "280 to 300": [4.4, 0.018, 0.7, 0.11, 8.7], "300 to 320": [2.0, 0.01, 0.2, 0.07, 4.2]}}, "dielectric_response": {"method": "Perturbation theory in r²SCAN+rVV10 by our DFT code, on one shifted k-point, with the ions' part from the harmonic modes at Γ. One soft mode can dominate that part in a cell, so these are medians over every cell.", "known_error": "These weren't checked against measurements, and defect levels in a quenched cell's gap can inflate them. In 99 chalcogenide cells the electronic constant was a median 6% above that of a method in VASP, and the static one 9%. In cells 1, 2, 3, 5 and 6, the program warned that the k-points may be too few for this response.", "electronic_dielectric_constant": 9.77, "static_dielectric_constant": 15.2, "mean_born_charges_e": {"Ge": 2.38, "Se": -1.42, "Te": -0.05}}, "run_times": ["r²SCAN+rVV10 relaxation, perturbation theory with a field and Allen–Feldman sums in our DFT code, 6 runs (100 atoms): 2,705 to 3,326 s each on 16 vCPUs (AMD EPYC)."]}